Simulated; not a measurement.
{"formula": "TlCl", "space_group": "Pm-3m", "property": "the electronic and static permittivities, Born charges and optical vibrations at Γ", "method": {"name": "the dielectric response, starting from the crystal as relaxed in PBE", "program": "our DFT code", "run_in": "PBE", "as_run": ["Our DFT code calculated the response to a field and the vibrations at Γ by perturbation theory in PBE, for the relaxed crystal."], "by_quantity": ["birefringence: PBE, of the electrons alone, at long wavelengths; in size", "refractive index: PBE, of the electrons alone, at long wavelengths"], "in_general": "Perturbation theory gives the electronic permittivity and, except in most magnets, the Born charges. Where it can't take the ground state's functional, another stands in. Harmonic vibrations give the ions' part. Against measurements, r²SCAN's electronic permittivity was typically 5% off (HSE06's 2%), at worst 31% high or 66% low, and the top frequency 3%. Across 120 crystals, r²SCAN's static permittivity was typically 4% off below 20, and 21% above. Our DFT code gives the electrons' response and force constants. A repeat uses VASP. Our own scripts take slopes where runs give only forces or Berry phases, impose symmetry and sum rules, find the modes, and apply Gonze and Lee's formulas."}, "notes": ["Our DFT code calculated the response to a field and the vibrations at Γ by perturbation theory in PBE, for the relaxed crystal."], "caution": "Some of these results are doubtful; see the notes after them.", "structure": {"cell": {"a": 3.9}, "sites": [["Tl", "1a", 0, 0, 0], ["Cl", "1b", 0.5, 0.5, 0.5]], "relaxed_in": "PBE", "starting_structure": "a measured one from the Crystallography Open Database"}, "values": {"electronic_permittivity": 5.05, "static_permittivity": null, "refractive_index": 2.247, "birefringence": 0, "lowest_optical_vibration_at_Γ_in_cm⁻¹": 18, "highest_vibration_at_Γ_without_the_longitudinal_shift_in_cm⁻¹": 18, "highest_vibration_at_Γ_with_the_longitudinal_shift_in_cm⁻¹": 147}, "notes_on_the_results": {"notes": ["Electronic permittivity ε∞, with the ions held: 5.05. Well below the gap and above the vibrations, the mean gives a refractive index of 2.247.", "Born charges in e, as means over directions: Tl +1.98, Cl −1.98.", "The static permittivity is too unsure to count as a result. A polar vibration, at 18 cm⁻¹, is too near zero to tell whether the crystal would distort, since for such a vibration a real frequency under 23 cm⁻¹ can't be told from an imaginary one. As calculated, the static permittivity would be 344.", "Optical vibrations at Γ, without the longitudinal shift, in cm⁻¹: 18* (×3). Those marked * are infrared-active. With the field that a long polar wave brings, the highest frequency in any direction is 147 cm⁻¹."], "on_the_method": {"caveats": ["The static permittivity is too unsure to count as a result. A polar vibration, at 18 cm⁻¹, is too near zero to tell whether the crystal would distort, since for such a vibration a real frequency under 23 cm⁻¹ can't be told from an imaginary one."]}}, "run_times": {"this_calculation": ["Our DFT code, PBE DFPT Γ-point phonons, permittivity and Born charges with their ground state (2 atoms, 256 k-points, 256-point k-mesh for the field's response in a reduced basis): 14 s on 4 vCPUs (Intel Xeon)."]}}